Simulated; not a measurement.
{"material": "amorphous Ge₃₉As₂₆Te₃₅", "family": "selector and phase-change alloys", "design": {"base": "Ge", "second": "Te", "second_percent": 35, "third": "As", "third_percent": 26, "fourth": null, "fourth_percent": 0}, "nominal_atomic_percent": {"As": 26.0, "Ge": 39.0, "Te": 35.0}, "method": "A learned potential (a NEP) cooled 6 melts of about 100 atoms (starting temperature 1200 K) at 0.7 K/ps, under 0.3 GPa, and another, PET-MAD, annealed them. r²SCAN+rVV10 then relaxed each glass's atoms and volume at 0 K. The melts were cooled under a load, which was chosen to bring six trial glasses near their measured densities. So fast a quench leaves more disorder than a real glass has, and the composition may really crystallise or unmix. VASP then calculated the cells in r²SCAN+rVV10 at one k-point, without spin. A cell counts as relaxed if no force is over 0.15 eV/Å. A learned potential proposes how the ions follow a strain or a field, and directions in which it slides are pinned. That can leave one cell's modulus a fifth too high. The moduli are Voigt's averages, an upper bound. Neighbours are counted within 0.4 Å of the sum of their covalent radii but not across four-membered rings, and their means are over the atoms. The mean bond length averages each kind of bond's median. The formation energy is from the elements' crystals and molecules, whose runs had their own cutoff and k-meshes, with no correction. The electrons' responses are plain r²SCAN's. The spectrum is of independent electrons on a finer mesh, with the empty bands raised by HSE06's shift. Tauc's line is fitted where α is 100,000 to 400,000 per cm. The index is at 1550 nm, from that spectrum alone. The index leaves out the defects' absorption, below the Tauc gap or under 0.25 eV in r²SCAN. A nearly gapless cell's index can be a fifth from the others'.", "check_against_measurements": {"summary": "Against measurements on chalcogenide films and glasses, this method's mean error, and its root-mean-square error in a change, were: density 3% low and 4% (32 cases, and 1 with no value); Young's modulus 14% low and 20% (32 cases); index 7% high and 11% (18 cases); dielectric constant κ 4% high and 24% (8 cases, and 2 with no value); Tauc gap 22% low and 29% (27 cases). Over amorphous materials of all sorts, they were 1% high and 2% for 50 bond lengths, and 1% high and 13% for 53 coordination numbers. Between like materials the Tauc gap did no better than predicting no change. There were too few cases to judge dielectric constant κ. No formation energy or thermal conductivity was compared.", "properties": {"density": {"bar": "met", "least_change_taken_as_resolved": "10%"}, "Young's modulus": {"bar": "missed, with an error in a change of 20%, against a bar of 13% and 44% for predicting no change", "least_change_taken_as_resolved": "22%"}, "refractive index": {"bar": "missed, with an error in a change of 11%, against a bar of 3.5% and 22% for predicting no change", "least_change_taken_as_resolved": "13%"}, "mean bond length": {"bar": "missed, with an error in a change of 2.7% among films, against a bar of 2% and 22% for predicting no change", "least_change_taken_as_resolved": "4%"}, "mean coordination number": {"bar": "missed, with an error in a change of 13% (15% among films), against a bar of 10% and 69% for predicting no change", "least_change_taken_as_resolved": "17%"}}, "failed": {"Tauc gap, between like materials": "an error in a change of 29%, against a bar of 9% and 24% for predicting no change"}}, "remarks": ["Tauc's line is fitted to the cells' mean r²SCAN spectrum of independent electrons, raised by that much, where α is 100,000 to 400,000 cm⁻¹."], "caution": "Some of these results are doubtful; see the notes after them.", "density_g_per_cm3": {"mean": 5.299, "standard_error": 0.04, "cells": 6}, "youngs_modulus_gpa": {"mean": 31.454, "standard_error": 1.177, "cells": 6}, "refractive_index": {"mean": 4.528, "standard_error": 0.186, "cells": 4}, "static_dielectric_constant": {"mean": 22.001, "standard_error": 1.356, "cells": 3}, "tauc_gap_ev": {"mean": 0.459, "standard_error": 0.128, "cells": 4}, "mean_coordination": {"mean": 3.073, "standard_error": 0.013, "cells": 6}, "mean_bond_length_angstrom": {"mean": 2.592, "standard_error": 0.009, "cells": 6}, "formation_energy_ev_per_atom": {"mean": 0.078, "standard_error": 0.004, "cells": 6}, "reuss_lower_bound_on_youngs_modulus_gpa": 29.062, "neighbours": {"As": {"As": {"number": 1.077, "median_distance_angstrom": 2.487}, "Ge": {"number": 1.692, "median_distance_angstrom": 2.491}, "Te": {"number": 0.327, "median_distance_angstrom": 2.664}}, "Ge": {"As": {"number": 1.128, "median_distance_angstrom": 2.491}, "Ge": {"number": 0.735, "median_distance_angstrom": 2.518}, "Te": {"number": 1.863, "median_distance_angstrom": 2.68}}, "Te": {"As": {"number": 0.243, "median_distance_angstrom": 2.664}, "Ge": {"number": 2.076, "median_distance_angstrom": 2.68}}}, "spectrum": {"note": "Near and below the gap it includes the defect states that so fast a quench leaves.", "photon_energy_ev": [0.5, 1.0, 1.5, 2.0, 2.5, 3.0, 3.5], "epsilon_2": [4.173, 7.985, 11.561, 13.461, 14.334, 15.338, 15.524]}, "notes_on_the_results": {"remarks": ["Cell 3 gave no response to a field. Its gap in r²SCAN is under 0.25 eV, which is too narrow for a finite field.", "Cell 2's response to a field is kept, but is doubtful. Its gap in r²SCAN is under 0.25 eV on the spectrum's finer mesh, and defect levels often inflate such a cell's ε∞, which here is 14.1.", "Cell 4's response to a field is kept, but is doubtful. Its gap in r²SCAN is under 0.25 eV on the spectrum's finer mesh, and defect levels often inflate such a cell's ε∞, which here is 17.8.", "Where a cell's gap on that mesh is over 0.25 eV, ε∞ is 15.7.", "HSE06's highest filled and lowest empty levels at Γ, which may be a defect's, lie 0.78, 0.54, 0.54, 0.62 eV apart in the cells. It puts the six levels on each side of the gap 0.29 eV further apart, on average, than r²SCAN does.", "The cells' own indices are 4.524, 4.017, 4.963, 4.630, and those cells' mean density is 5.262 g/cm³.", "These cells' mean spectrum absorbs at the index's wavelength (α is about 60,000 cm⁻¹), so that figure is the real part."]}, "run_times": ["melt and quench on a learned NEP in LAMMPS, and an anneal on PET-MAD-S 1.6, 6 runs (100 atoms): 882 to 932 s each on 4 vCPUs (AMD EPYC).", "r²SCAN+rVV10 relaxation in VASP, 6 runs (100 atoms): 569 to 894 s each on 16 vCPUs (AMD EPYC, Intel Xeon).", "r²SCAN response to a field in VASP, 3 runs (100 atoms): 2,244 to 3,474 s each on 16 vCPUs (AMD EPYC).", "r²SCAN+rVV10 force constants in VASP, 3 runs (100 atoms): 507 to 655 s each on 16 vCPUs (AMD EPYC).", "r²SCAN+rVV10 elastic constants in VASP, 6 runs (100 atoms): 757 to 1,023 s each on 16 vCPUs (AMD EPYC, Intel Xeon).", "HSE06 levels in VASP, 4 runs (100 atoms): 235 to 334 s each on 16 vCPUs (AMD EPYC, Intel Xeon).", "r²SCAN optical spectrum in VASP, 4 runs (100 atoms): 407 to 571 s each on 16 vCPUs (AMD EPYC, Intel Xeon).", "r²SCAN response to a field in VASP, with no result: 88 s on 16 vCPUs (Intel Xeon)."]}